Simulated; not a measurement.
{"material": "Ag(111) on NbC(110) (rock salt structure)", "family": "metal films on conducting carbides and nitrides", "design": {"metal": "Ag(111)", "substrate": "NbC(110)"}, "interface": "Ag(111) on NbC(110) (rock salt structure)", "metal_structure": "fcc", "model": "A clean film on a clean face, at 0 K. It is strained to a common cell with at least six of its atoms to a layer, and never to a smaller one or a multiple of that, even where the two lattices match, so it usually meets the face at many different sites. The work of adhesion is the work to part them, or twice the metal's surface energy if that is less. The contact angle follows from it by the Young–Dupré equation.", "method": "r²SCAN+rVV10 with PAW at 450 eV, in the DFT code. The learned potential PET-MAD searched for the face's reconstruction and the film's placing, and DFT relaxed the lowest that it found, with the ceramic's lower half held and the film's outer layers rigid. There is no dipole correction. Each material's crystal and surface energy, and an insulator's band edges, were calculated once beforehand, and aren't among this design's timed runs.", "check_against_measurements": {"summary": "The work of adhesion was compared with published wetting, mostly read at second hand (Samsonov 1980, Xiao 1996, Nicholas 1998, Frage 2002, and others). Nearly all is of liquid drops, whose works were divided by 0.78, the median ratio of the liquids' measured tensions to the calculated surface energies. Only six pairs on these crystals were scored, too few for a verdict. Changes between Ag, Cu, Co and Ni on TiN were 0.89 J/m² off, against 1.68 for predicting none. The one change of substrate was 2.7 J/m² off, against a single doubtful angle for Co on ZrN, so the least change is supported only for a change of metal. On TiN and TiC, Ag, Cu, Co and Sn came out 0.5 to 1.2 J/m² too high. Pairs that reacted in the laboratory or were disputed were left out, though some are allowed here, such as Co on TiC. The angle was not scored, and the height is unchecked. Those six are all on the rock salt structure. Two that were found later, Cu on Mo₂C and Ag on Ti₂SnC, were missed by 0.1 and 0.2 J/m². The second was calculated to wet fully, so its value is just twice silver's surface energy. The other structures are unchecked, as are films of Sb, Bi and compounds.", "properties": {"work of adhesion": {"bar": "missed, with an error in a change of 1.30 J/m² where at most 0.45 was allowed, on 4 independent changes where 8 were needed", "least_change_taken_as_resolved": "1.5 J/m²"}}}, "caution": "Some of these results are doubtful; see the notes after them.", "work_of_adhesion_J_per_m2": 2.47, "work_to_part_J_per_m2": 2.47, "work_to_part_before_sides_relax_J_per_m2": 2.72, "work_to_part_by_PET_MAD_J_per_m2": 2.2, "given_back_as_sides_relax_J_per_m2": {"film": 0.19, "ceramic": 0.06}, "contact_angle_degrees": 6, "metal_surface_energy_J_per_m2": 1.24, "ceramic_surface_energy_mean_of_both_faces_J_per_m2": 3.48, "first_layer_above_highest_ceramic_atom_angstrom": 2.3, "first_layer_to_nearest_ceramic_atom": {"Ag–Nb": {"least_angstrom": 2.98, "mean_angstrom": 3.1, "film_atoms": 10, "film_atoms_near_the_least": 10, "near_means_within_angstrom": 0.35}, "Ag–C": {"least_angstrom": 2.17, "mean_angstrom": 2.92, "film_atoms": 10, "film_atoms_near_the_least": 5, "near_means_within_angstrom": 0.35}}, "in_the_top_angstrom_of_a_cell_of_the_bare_face": "1 C and 1 Nb", "area_angstrom2": 70.8, "film_principal_strains": [0.0393, -0.0526], "angle_as_laid_between_film_shortest_in_plane_bond_and_face_shortest_repeat_degrees": 8.9, "k_mesh": [5, 2, 1], "structure_relaxed_by_PET_MAD": {"cell_angstrom": [[3.165, 4.475, 0.0], [-9.494, 8.951, 0.0], [0.0, 0.0, 28.426]], "elements": ["Nb", "Nb", "Nb", "Nb", "Nb", "C", "C", "C", "C", "C", "Nb", "Nb", "Nb", "Nb", "Nb", "C", "C", "C", "C", "C", "Nb", "Nb", "Nb", "Nb", "Nb", "C", "C", "C", "C", "C", "Nb", "Nb", "Nb", "Nb", "Nb", "C", "C", "C", "C", "C", "Nb", "Nb", "Nb", "Nb", "Nb", "C", "C", "C", "C", "C", "Nb", "Nb", "Nb", "Nb", "Nb", "C", "C", "C", "C", "C", "Ag", "Ag", "Ag", "Ag", "Ag", "Ag", "Ag", "Ag", "Ag", "Ag", "Ag", "Ag", "Ag", "Ag", "Ag", "Ag", "Ag", "Ag", "Ag", "Ag", "Ag", "Ag", "Ag", "Ag", "Ag", "Ag", "Ag", "Ag", "Ag", "Ag", "Ag", "Ag", "Ag", "Ag", "Ag", "Ag", "Ag", "Ag", "Ag", "Ag"], "positions_angstrom": [[-4.747, 11.188, 5.678], [-1.582, 6.713, 5.678], [-4.747, 6.713, 5.678], [1.582, 2.238, 5.678], [-1.582, 2.238, 5.678], [-4.747, 8.951, 5.5], [-1.582, 4.476, 5.5], [-4.747, 4.476, 5.5], [-7.911, 8.951, 5.5], [1.582, 4.476, 5.5], [-6.329, 8.951, 6.98], [-3.165, 4.476, 6.98], [-3.165, 8.951, 6.98], [-0.0, 0.0, 6.98], [-0.0, 4.476, 6.98], [-6.329, 11.188, 7.043], [-3.164, 6.713, 7.043], [-6.329, 6.713, 7.043], [0.0, 2.238, 7.043], [0.0, 6.713, 7.043], [-4.747, 11.188, 8.652], [-1.582, 6.713, 8.652], [-4.747, 6.713, 8.652], [1.582, 2.238, 8.652], [-1.582, 2.238, 8.652], [-4.747, 8.951, 8.652], [-1.582, 4.475, 8.652], [-4.747, 4.475, 8.652], [-7.911, 8.951, 8.652], [1.582, 4.475, 8.652], [-6.331, 8.955, 10.248], [-3.166, 4.48, 10.238], [-3.168, 8.956, 10.242], [0.002, 0.001, 10.245], [0.002, 4.477, 10.239], [-6.329, 11.187, 10.22], [-3.169, 6.714, 10.214], [-6.333, 6.714, 10.219], [0.002, 2.236, 10.216], [0.0, 6.712, 10.212], [-4.753, 11.189, 11.88], [-1.586, 6.715, 11.858], [-4.754, 6.716, 11.871], [1.579, 2.235, 11.877], [-1.584, 2.236, 11.863], [-4.75, 8.951, 11.896], [-1.583, 4.474, 11.88], [-4.749, 4.476, 11.885], [-7.912, 8.949, 11.897], [1.582, 4.472, 11.889], [-6.333, 8.954, 13.31], [-3.165, 4.479, 13.287], [-3.165, 8.956, 13.297], [-0.005, 0.001, 13.304], [-0.005, 4.478, 13.291], [-6.334, 11.185, 13.389], [-3.162, 6.71, 13.361], [-6.328, 6.709, 13.384], [-0.007, 2.235, 13.374], [-0.003, 6.711, 13.356], [-3.184, 15.66, 15.621], [-4.77, 13.424, 15.9], [-7.963, 13.431, 15.88], [-6.362, 15.663, 15.59], [-9.492, 15.677, 15.555], [-12.621, 15.677, 15.562], [-7.91, 17.916, 15.901], [-11.022, 17.914, 15.889], [-3.137, 11.192, 15.608], [-1.542, 13.425, 15.885], [-2.512, 14.482, 18.213], [-3.946, 12.146, 18.202], [-6.72, 12.694, 18.2], [-5.267, 15.017, 18.159], [-8.094, 15.413, 18.066], [-10.985, 15.754, 18.049], [-6.454, 17.615, 18.232], [-9.425, 18.004, 18.24], [-12.361, 18.437, 18.212], [-10.67, 20.604, 18.109], [-4.336, 8.945, 20.573], [-2.754, 11.183, 20.573], [-5.602, 11.63, 20.573], [-4.02, 13.868, 20.573], [-6.868, 14.316, 20.573], [-9.716, 14.763, 20.573], [-5.286, 16.553, 20.573], [-8.134, 17.001, 20.573], [-10.982, 17.448, 20.573], [-9.4, 19.686, 20.573], [-3.914, 15.509, 22.926], [-5.497, 13.271, 22.926], [-8.345, 13.719, 22.926], [-6.762, 15.957, 22.926], [-9.61, 16.404, 22.926], [-12.459, 16.852, 22.926], [-8.028, 18.642, 22.926], [-10.876, 19.089, 22.926], [-4.231, 10.586, 22.926], [-2.648, 12.824, 22.926]]}, "structure_relaxed_by_DFT": {"cell_angstrom": [[3.165, 4.475, 0.0], [-9.494, 8.951, 0.0], [0.0, 0.0, 28.426]], "elements": ["Nb", "Nb", "Nb", "Nb", "Nb", "C", "C", "C", "C", "C", "Nb", "Nb", "Nb", "Nb", "Nb", "C", "C", "C", "C", "C", "Nb", "Nb", "Nb", "Nb", "Nb", "C", "C", "C", "C", "C", "Nb", "Nb", "Nb", "Nb", "Nb", "C", "C", "C", "C", "C", "Nb", "Nb", "Nb", "Nb", "Nb", "C", "C", "C", "C", "C", "Nb", "Nb", "Nb", "Nb", "Nb", "C", "C", "C", "C", "C", "Ag", "Ag", "Ag", "Ag", "Ag", "Ag", "Ag", "Ag", "Ag", "Ag", "Ag", "Ag", "Ag", "Ag", "Ag", "Ag", "Ag", "Ag", "Ag", "Ag", "Ag", "Ag", "Ag", "Ag", "Ag", "Ag", "Ag", "Ag", "Ag", "Ag", "Ag", "Ag", "Ag", "Ag", "Ag", "Ag", "Ag", "Ag", "Ag", "Ag"], "positions_angstrom": [[-4.747, 11.188, 5.678], [-1.582, 6.713, 5.678], [-4.747, 6.713, 5.678], [1.582, 2.238, 5.678], [-1.582, 2.238, 5.678], [-4.747, 8.951, 5.5], [-1.582, 4.476, 5.5], [-4.747, 4.476, 5.5], [-7.911, 8.951, 5.5], [1.582, 4.476, 5.5], [-6.329, 8.951, 6.98], [-3.165, 4.476, 6.98], [-3.165, 8.951, 6.98], [-0.0, 0.0, 6.98], [-0.0, 4.476, 6.98], [-6.329, 11.188, 7.043], [-3.164, 6.713, 7.043], [-6.329, 6.713, 7.043], [0.0, 2.238, 7.043], [0.0, 6.713, 7.043], [-4.747, 11.188, 8.652], [-1.582, 6.713, 8.652], [-4.747, 6.713, 8.652], [1.582, 2.238, 8.652], [-1.582, 2.238, 8.652], [-4.747, 8.951, 8.652], [-1.582, 4.475, 8.652], [-4.747, 4.475, 8.652], [-7.911, 8.951, 8.652], [1.582, 4.475, 8.652], [-6.33, 8.957, 10.262], [-3.165, 4.482, 10.254], [-3.167, 8.958, 10.258], [0.003, 0.005, 10.26], [0.003, 4.48, 10.255], [-6.328, 11.193, 10.228], [-3.167, 6.72, 10.222], [-6.331, 6.72, 10.227], [0.003, 2.242, 10.224], [0.001, 6.718, 10.221], [-4.747, 11.191, 11.866], [-1.581, 6.716, 11.85], [-4.746, 6.718, 11.858], [1.582, 2.238, 11.862], [-1.582, 2.238, 11.852], [-4.748, 8.955, 11.856], [-1.581, 4.477, 11.843], [-4.747, 4.48, 11.846], [-7.911, 8.952, 11.858], [1.584, 4.476, 11.85], [-6.329, 8.954, 13.274], [-3.162, 4.479, 13.256], [-3.161, 8.958, 13.265], [-0.002, -0.001, 13.27], [-0.002, 4.474, 13.259], [-6.33, 11.19, 13.394], [-3.163, 6.714, 13.365], [-6.327, 6.713, 13.389], [-0.001, 2.241, 13.375], [0.0, 6.716, 13.358], [-3.195, 15.653, 15.59], [-4.783, 13.417, 15.843], [-7.968, 13.427, 15.824], [-6.374, 15.661, 15.559], [-9.494, 15.673, 15.53], [-12.608, 15.681, 15.539], [-7.916, 17.912, 15.829], [-11.017, 17.915, 15.821], [-3.13, 11.194, 15.581], [-1.537, 13.426, 15.831], [-2.518, 14.49, 18.138], [-3.949, 12.153, 18.135], [-6.724, 12.69, 18.124], [-5.272, 15.013, 18.094], [-8.1, 15.411, 18.017], [-10.992, 15.756, 18.0], [-6.464, 17.612, 18.142], [-9.431, 18.006, 18.149], [-12.369, 18.441, 18.123], [-10.678, 20.602, 18.055], [-4.335, 8.946, 20.468], [-2.752, 11.184, 20.468], [-5.601, 11.632, 20.468], [-4.018, 13.869, 20.468], [-6.866, 14.317, 20.468], [-9.714, 14.764, 20.468], [-5.284, 16.554, 20.468], [-8.132, 17.002, 20.468], [-10.98, 17.45, 20.468], [-9.398, 19.687, 20.468], [-3.913, 15.51, 22.821], [-5.495, 13.272, 22.821], [-8.343, 13.72, 22.821], [-6.761, 15.958, 22.821], [-9.609, 16.405, 22.821], [-12.457, 16.853, 22.821], [-8.027, 18.643, 22.821], [-10.875, 19.09, 22.821], [-4.229, 10.587, 22.821], [-2.647, 12.825, 22.821]]}, "notes_on_the_results": {"warnings": ["The first layer's atoms have moved sideways against one another by 0.8 Å in rms, so that layer has turned or rearranged under the rest of the film, and the results are for that structure. In PET-MAD this placing takes 2.20 J/m² to part, against a median of 2.20 for all 16."]}, "run_times": ["search of a film's placings with PET-MAD (100 atoms): 62 s on 16 vCPUs (Intel Xeon).", "r²SCAN+rVV10 relaxation of a slab, 5 runs (40 to 100 atoms): 34 to 496 s each on 16 vCPUs (AMD EPYC)."]}